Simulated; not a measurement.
{"material": "amorphous Si₀.₇B₀.₃O₁.₃₅N₀.₃₄ on GaAs", "family": "amorphous insulators on silicon, germanium and other cubic channels", "design": {"channel": "GaAs", "host": "Si", "guest": "B", "share": 0.3, "nitrogen": 0.2}, "what": "one cell of amorphous Si₀.₇B₀.₃O₁.₃₅N₀.₃₄", "formula": "B14N16O63Si33", "method": "Quenched from the melt with the learned potential PET-MAD, which also gave the vibrations, and relaxed with its cell in r²SCAN (our DFT code). The gap with vibrations is from one snapshot, so its difference from the gap at rest is noisy. A gap is at Γ. It passes over one filled level for every 20 anions, and up to as many empty ones that are spread over fewer than ten atoms. The optical permittivity is from r²SCAN in VASP.", "check_against_measurements": {"summary": "This method failed its check, against internal photoemission from one group on 12 channels and photoemission from seven groups on silicon. Between channels, a change in the insulator's conduction edge over the channel's valence edge was 0.68 eV off (root mean square), where 0.5 was allowed and predicting no change gives 0.70. A change of insulator was 0.69 eV off for electrons, against 0.64, and 0.87 for holes, against 0.92. Without silica, both were about twice as far off as predicting no change. Against internal photoemission, the conduction edges of insulators other than silica lay 0.5 eV too low on silicon, on average, and 0.5 eV too high on germanium. Barriers for holes were 0.7 eV too high on average, and Al₂O₃'s and HfO₂'s on silicon 0.9 to 2.3 eV too high. Nine of the alloy channels weren't compared, SiGe among them. The channel's gap, which the barrier for electrons subtracts, is unchecked, as are the density, the permittivity and the bonds.", "properties": {}}, "caveats": ["By our own rule, a cell is partly crystallised if its cations' strongest Bragg peak is over half a perfect crystal's. Glassy ones have 0.15 to 0.4 of it, and some lie between.", "The hybrid's gaps of these glasses can miss those of real films by about 2 eV either way. Silica's is 9.9 eV against a measured 8.9 (Afanas'ev and Stesmans, 2000)."], "quench_ps": 13.8, "partly_crystallised": false, "density_g_cm3": 2.123, "optical_permittivity_zz": 2.303, "gap_ev": {"r2scan": 4.832, "hse06": 5.796, "dielectric_dependent_pbe0": 8.223, "dielectric_dependent_pbe0_with_vibrations": 7.873}, "cations": {"B": {"anions_around": 2.786, "median_bond_angstrom": 1.372}, "Si": {"anions_around": 3.97, "median_bond_angstrom": 1.635}}, "largest_force_left_ev_angstrom": 0.015, "structure_from_learned_potential": {"lattice_angstrom": [[12.193, 0.0, 0.0], [0.0, 12.193, 0.0], [0.0, 0.0, 12.193]], "sites_fractional": [["Si", 0.79, 0.7024, 0.5537], ["O", 0.2262, 0.4273, 0.263], ["Si", 0.9499, 0.5713, 0.6998], ["O", 0.3957, 0.7681, 0.9136], ["O", 0.9699, 0.6175, 0.8238], ["O", 0.4942, 0.8989, 0.7463], ["B", 0.9785, 0.9196, 0.2663], ["O", 0.7135, 0.8559, 0.3554], ["N", 0.0563, 0.5379, 0.614], ["O", 0.2668, 0.6427, 0.0324], ["Si", 0.154, 0.5311, 0.3024], ["Si", 0.3228, 0.0844, 0.1849], ["O", 0.9938, 0.3917, 0.9461], ["N", 0.093, 0.1226, 0.5853], ["Si", 0.0802, 0.8819, 0.8691], ["Si", 0.7287, 0.9262, 0.4822], ["Si", 0.951, 0.3028, 0.04], ["O", 0.7475, 0.1426, 0.8916], ["O", 0.6339, 0.1499, 0.2827], ["O", 0.8387, 0.6868, 0.9905], ["Si", 0.7696, 0.1478, 0.7611], ["Si", 0.1269, 0.9524, 0.0912], ["N", 0.9587, 0.2742, 0.5975], ["B", 0.6153, 0.8762, 0.2809], ["O", 0.0276, 0.4931, 0.3079], ["O", 0.6309, 0.952, 0.2027], ["O", 0.0964, 0.9063, 0.739], ["O", 0.2131, 0.0772, 0.4305], ["O", 0.6117, 0.9594, 0.5242], ["N", 0.7502, 0.2771, 0.6902], ["O", 0.8064, 0.4224, 0.5224], ["Si", 0.8142, 0.7589, 0.3166], ["O", 0.4059, 0.7777, 0.1322], ["O", 0.8969, 0.5579, 0.1396], ["O", 0.8816, 0.4573, 0.7165], ["Si", 0.4238, 0.1823, 0.564], ["O", 0.0169, 0.9358, 0.1656], ["N", 0.3719, 0.9789, 0.2513], ["O", 0.3214, 0.9672, 0.8469], ["O", 0.3246, 0.2443, 0.5041], ["O", 0.2519, 0.5464, 0.6314], ["B", 0.869, 0.0321, 0.3493], ["Si", 0.6785, 0.2222, 0.3829], ["O", 0.5171, 0.2663, 0.6134], ["O", 0.6786, 0.648, 0.5987], ["Si", 0.3848, 0.7013, 0.0281], ["Si", 0.6404, 0.215, 0.6268], ["Si", 0.7913, 0.628, 0.1], ["N", 0.1941, 0.6122, 0.4146], ["B", 0.5256, 0.7347, 0.3843], ["B", 0.1621, 0.0446, 0.5248], ["Si", 0.1631, 0.6987, 0.0957], ["O", 0.3924, 0.2527, 0.9453], ["O", 0.1362, 0.2762, 0.4266], ["O", 0.4758, 0.6014, 0.0229], ["O", 0.4793, 0.0903, 0.8865], ["O", 0.4655, 0.0985, 0.4634], ["O", 0.3705, 0.358, 0.1096], ["B", 0.5338, 0.3874, 0.35], ["O", 0.1322, 0.7416, 0.5862], ["O", 0.7847, 0.8368, 0.5584], ["Si", 0.6974, 0.0685, 0.1989], ["B", 0.3299, 0.2918, 0.0308], ["O", 0.5007, 0.7023, 0.6512], ["O", 0.0914, 0.9759, 0.9633], ["O", 0.8082, 0.2596, 0.3732], ["B", 0.0816, 0.3746, 0.8754], ["B", 0.7631, 0.1707, 0.9968], ["N", 0.4228, 0.0716, 0.6549], ["Si", 0.9586, 0.6924, 0.933], ["Si", 0.1614, 0.6163, 0.5522], ["N", 0.6363, 0.3586, 0.3847], ["O", 0.8285, 0.2572, 0.024], ["O", 0.3047, 0.7723, 0.3277], ["O", 0.225, 0.2537, 0.0472], ["Si", 0.9272, 0.4659, 0.2277], ["O", 0.4255, 0.8757, 0.5403], ["Si", 0.3037, 0.8342, 0.8448], ["O", 0.8206, 0.4663, 0.3065], ["Si", 0.2476, 0.2014, 0.3984], ["B", 0.4247, 0.1468, 0.9695], ["N", 0.171, 0.6502, 0.2272], ["Si", 0.0944, 0.2649, 0.5527], ["Si", 0.4331, 0.0154, 0.7859], ["O", 0.819, 0.0498, 0.2506], ["O", 0.667, 0.173, 0.5034], ["Si", 0.8496, 0.3588, 0.6333], ["O", 0.8105, 0.0235, 0.446], ["B", 0.136, 0.2357, 0.9852], ["B", 0.5712, 0.6681, 0.5696], ["O", 0.0397, 0.2035, 0.0335], ["B", 0.2273, 0.6925, 0.3254], ["N", 0.3003, 0.805, 0.7072], ["Si", 0.7745, 0.3888, 0.3993], ["O", 0.1698, 0.3387, 0.6332], ["O", 0.7663, 0.7137, 0.2042], ["O", 0.4019, 0.1096, 0.0738], ["O", 0.1847, 0.8008, 0.8916], ["Si", 0.1783, 0.8487, 0.6481], ["O", 0.9678, 0.8183, 0.8912], ["O", 0.1351, 0.2753, 0.8785], ["Si", 0.4307, 0.8137, 0.6598], ["O", 0.1862, 0.9412, 0.5553], ["O", 0.6515, 0.1064, 0.7062], ["O", 0.1831, 0.8316, 0.1047], ["N", 0.3012, 0.2096, 0.2688], ["Si", 0.1567, 0.4624, 0.6787], ["O", 0.1223, 0.4537, 0.8077], ["O", 0.201, 0.0515, 0.1327], ["N", 0.4364, 0.3952, 0.3148], ["B", 0.5758, 0.5813, 0.0507], ["O", 0.707, 0.1121, 0.0761], ["O", 0.9538, 0.3553, 0.1612], ["Si", 0.9673, 0.1401, 0.642], ["O", 0.8847, 0.6658, 0.6339], ["O", 0.9276, 0.8221, 0.297], ["O", 0.053, 0.6696, 0.0261], ["N", 0.5412, 0.6629, 0.458], ["Si", 0.3332, 0.3487, 0.239], ["O", 0.8165, 0.6801, 0.4224], ["Si", 0.387, 0.848, 0.2467], ["Si", 0.4829, 0.995, 0.5449], ["N", 0.8846, 0.0823, 0.7257], ["O", 0.9764, 0.0015, 0.346], ["N", 0.6754, 0.5621, 0.0762], ["N", 0.5205, 0.8156, 0.3058]]}, "structure_after_r2scan": {"lattice_angstrom": [[12.56, 0.12, 0.192], [0.12, 12.309, -0.341], [0.192, -0.341, 11.702]], "sites_fractional": [["Si", 0.7779, 0.7085, 0.5624], ["O", 0.2269, 0.4182, 0.2619], ["Si", 0.9356, 0.5744, 0.7002], ["O", 0.3941, 0.7658, 0.8946], ["O", 0.9638, 0.6216, 0.8272], ["O", 0.4865, 0.8891, 0.7257], ["B", 0.9749, 0.9238, 0.2774], ["O", 0.71, 0.856, 0.3607], ["N", 0.0439, 0.5392, 0.6127], ["O", 0.2728, 0.6425, 0.0127], ["Si", 0.1536, 0.5271, 0.2902], ["Si", 0.3362, 0.0729, 0.1975], ["O", 0.9853, 0.3588, 0.9244], ["N", 0.0816, 0.1242, 0.5871], ["Si", 0.0875, 0.8863, 0.8758], ["Si", 0.7147, 0.9277, 0.4962], ["Si", 0.9652, 0.2789, 0.0322], ["O", 0.7302, 0.1721, 0.8956], ["O", 0.6312, 0.1587, 0.2619], ["O", 0.8479, 0.7081, 0.0021], ["Si", 0.7591, 0.1615, 0.7595], ["Si", 0.1396, 0.9518, 0.1054], ["N", 0.9464, 0.2744, 0.5938], ["B", 0.6168, 0.8715, 0.2799], ["O", 0.0301, 0.4937, 0.2769], ["O", 0.633, 0.9479, 0.2051], ["O", 0.0999, 0.9166, 0.7437], ["O", 0.2171, 0.0781, 0.4379], ["O", 0.5963, 0.9643, 0.5199], ["N", 0.7399, 0.2847, 0.6861], ["O", 0.7968, 0.4256, 0.521], ["Si", 0.8133, 0.7635, 0.3188], ["O", 0.4063, 0.7728, 0.1229], ["O", 0.8878, 0.5491, 0.119], ["O", 0.8712, 0.4627, 0.7186], ["Si", 0.4196, 0.1844, 0.5756], ["O", 0.032, 0.9445, 0.1847], ["N", 0.3776, 0.968, 0.2659], ["O", 0.3228, 0.9647, 0.8482], ["O", 0.3171, 0.245, 0.5272], ["O", 0.2328, 0.5444, 0.6352], ["B", 0.8545, 0.0292, 0.3698], ["Si", 0.6711, 0.2359, 0.3662], ["O", 0.5104, 0.2667, 0.625], ["O", 0.6668, 0.6519, 0.5913], ["Si", 0.3873, 0.6987, 0.0095], ["Si", 0.634, 0.2212, 0.6224], ["Si", 0.7905, 0.6311, 0.0911], ["N", 0.1885, 0.6079, 0.4114], ["B", 0.5401, 0.7154, 0.3593], ["B", 0.1533, 0.0441, 0.5244], ["Si", 0.1715, 0.6968, 0.0884], ["O", 0.4429, 0.2328, 0.9621], ["O", 0.138, 0.2739, 0.4312], ["O", 0.4826, 0.6041, 0.9954], ["O", 0.4953, 0.0575, 0.8913], ["O", 0.4578, 0.1045, 0.461], ["O", 0.388, 0.3505, 0.1226], ["B", 0.5265, 0.3987, 0.3586], ["O", 0.1197, 0.7398, 0.5919], ["O", 0.7601, 0.841, 0.5787], ["Si", 0.7003, 0.0597, 0.1971], ["B", 0.3659, 0.2779, 0.0366], ["O", 0.4829, 0.6972, 0.6135], ["O", 0.1012, 0.9781, 0.9775], ["O", 0.7971, 0.2692, 0.3552], ["B", 0.0844, 0.4042, 0.9082], ["B", 0.7801, 0.1485, 0.9919], ["N", 0.4184, 0.0711, 0.6588], ["Si", 0.9643, 0.7028, 0.9394], ["Si", 0.1497, 0.6137, 0.5537], ["N", 0.6324, 0.3731, 0.3726], ["O", 0.8789, 0.1864, 0.0136], ["O", 0.3118, 0.7584, 0.3283], ["O", 0.2666, 0.2337, 0.0297], ["Si", 0.922, 0.4662, 0.2125], ["O", 0.4164, 0.8798, 0.5162], ["Si", 0.3027, 0.834, 0.8338], ["O", 0.8251, 0.4769, 0.3073], ["Si", 0.2511, 0.2009, 0.4121], ["B", 0.4524, 0.1237, 0.9812], ["N", 0.1817, 0.642, 0.2182], ["Si", 0.0819, 0.2645, 0.5567], ["Si", 0.4333, 0.0046, 0.7837], ["O", 0.8081, 0.0451, 0.2683], ["O", 0.6543, 0.1861, 0.4878], ["Si", 0.8383, 0.3628, 0.6317], ["O", 0.797, 0.022, 0.4706], ["B", 0.1695, 0.279, 0.0241], ["B", 0.5679, 0.6604, 0.5435], ["O", 0.0807, 0.2219, 0.0489], ["B", 0.2333, 0.6834, 0.3225], ["N", 0.2942, 0.81, 0.688], ["Si", 0.7671, 0.3983, 0.3906], ["O", 0.1469, 0.3397, 0.6469], ["O", 0.7626, 0.7057, 0.2102], ["O", 0.4193, 0.0896, 0.0855], ["O", 0.188, 0.8014, 0.8856], ["Si", 0.1711, 0.8514, 0.6404], ["O", 0.9788, 0.8248, 0.8986], ["O", 0.1631, 0.3819, 0.9827], ["Si", 0.4204, 0.8118, 0.6324], ["O", 0.1649, 0.9364, 0.5418], ["O", 0.6514, 0.1131, 0.6967], ["O", 0.1884, 0.8281, 0.11], ["N", 0.3116, 0.2058, 0.28], ["Si", 0.1384, 0.4676, 0.6856], ["O", 0.1126, 0.4674, 0.8212], ["O", 0.2175, 0.045, 0.1465], ["N", 0.4264, 0.3976, 0.3431], ["B", 0.5815, 0.5921, 0.0221], ["O", 0.7278, 0.0846, 0.0679], ["O", 0.9295, 0.3475, 0.1488], ["Si", 0.9564, 0.1447, 0.6434], ["O", 0.8653, 0.6682, 0.6453], ["O", 0.9191, 0.8276, 0.2872], ["O", 0.0598, 0.6715, 0.0251], ["N", 0.5583, 0.6375, 0.4244], ["Si", 0.3384, 0.3437, 0.2533], ["O", 0.8225, 0.6926, 0.4286], ["Si", 0.3919, 0.8378, 0.2504], ["Si", 0.4703, 0.9975, 0.5344], ["N", 0.8737, 0.0932, 0.7302], ["O", 0.9599, 0.0018, 0.3671], ["N", 0.6786, 0.577, 0.0475], ["N", 0.528, 0.805, 0.2959]]}, "run_times": ["r²SCAN and HSE06 on the channel's crystal in our DFT code (8 atoms): 46 s on 16 vCPUs (Intel Xeon).", "melt, quench and vibrations of the glass with PET-MAD, 6 runs (126 atoms): 1,902 to 2,313 s each on 4 vCPUs (AMD EPYC, Intel Xeon).", "r²SCAN relaxation of the glass in our DFT code, with no result: 1,329 s on 16 vCPUs (Intel Xeon).", "r²SCAN relaxation of the glass in our DFT code, 5 runs (126 atoms): 247 to 482 s each on 16 vCPUs (Intel Xeon).", "levels of the glass in our DFT code, once with HSE06 and twice with dielectric-dependent PBE0, 5 runs (126 atoms): 265 to 367 s each on 16 vCPUs (AMD EPYC, Intel Xeon).", "melt and quench of the insulator on the channel with PET-MAD, 10 runs (260 atoms): 509 to 1,192 s each on 16 vCPUs (AMD EPYC, Intel Xeon).", "r²SCAN relaxation of the stack in our DFT code, 10 runs (260 atoms): 270 to 664 s each on 16 vCPUs (Intel Xeon)."]}